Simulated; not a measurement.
{"formula": "Ba4Y2Cu6O13", "space_group": "Fmmm", "property": "electric field gradients and quadrupole couplings", "method": {"name": "r²SCAN+U (U = 3 eV on Cu)", "program": "dft", "known_error": "In our tests on 74 crystals, none a known magnet or with a U, 83 quadrupole couplings lay typically 10% from the measured ones, but small ones can be far off, and in four salts with nearly degenerate d orbitals Fe's Mössbauer splittings were mostly 1.6 to 3 times too large."}, "notes": ["The gradients are for atoms at rest. Vzz is the tensor's principal value of largest size. A coupling is the size of eQVzz/h, for the isotope's tabulated quadrupole moment Q (Stone, IAEA, INDC(NDS)-0833, 2021). A site's number counts its element's sites in the structure's order.", "The gradients are those of the magnetic state, whose order, uneven filling of the orbitals or slight distortion can give a site a gradient or an asymmetry that the structure's symmetry forbids. Where it makes a site's atoms differ, the largest is given. An NQR line leaves out the hyperfine field of that order, which would split it.", "The remaining notes are on the crystal's structure and ground state.", "In our tests on ten oxides and oxychlorides of divalent Cu, the gap in r²SCAN with a U missed measured ones by 0.4 eV on average, and was from 1.0 too narrow to 0.4 too wide.", "r²SCAN+U can choose the wrong magnetic order, or give one to a crystal that really has none."], "caution": "The crystal's structure or ground state is in some doubt; see the notes after the results.", "structure": {"cell": {"a": 7.668, "b": 7.815, "c": 23.596}, "sites": [["Ba", "16n", 0.2415, 0, 0.0963], ["Y", "8d", 0.25, 0, 0.25], ["Cu", "8h", 0, 0.24, 0], ["Cu", "16m", 0, 0.2484, 0.3192], ["O", "4a", 0, 0, 0], ["O", "8i", 0, 0, 0.1878], ["O", "8i", 0, 0, 0.3091], ["O", "16j", 0.25, 0.25, 0.1897], ["O", "16m", 0, 0.2253, 0.4238]], "relaxed_in": "r²SCAN+U (U = 3 eV on Cu)", "starting_structure": "a calculated one from the Alexandria database"}, "values": {"sites": {"Ba": {"Vzz_1e21_V_per_m2": 10.0, "asymmetry": 0.39, "isotope": "137Ba", "quadrupole_coupling_size_MHz": 57.1, "highest_NQR_line_MHz": 29.3}, "Y": {"Vzz_1e21_V_per_m2": -2.49, "asymmetry": 0.45}, "Cu1": {"Vzz_1e21_V_per_m2": 8.44, "asymmetry": 0.55, "Vzz_axis": "along b (towards a neighbouring O)", "isotope": "63Cu", "quadrupole_coupling_size_MHz": 44.9, "highest_NQR_line_MHz": 23.5}, "Cu2": {"Vzz_1e21_V_per_m2": -8.79, "asymmetry": 0.09, "Vzz_axis": "along c", "isotope": "63Cu", "quadrupole_coupling_size_MHz": 46.7, "highest_NQR_line_MHz": 23.4}, "O1": {"Vzz_1e21_V_per_m2": 17.8, "asymmetry": 0.39, "isotope": "17O", "quadrupole_coupling_size_MHz": 11.0, "highest_NQR_line_MHz": 3.22}, "O2": {"Vzz_1e21_V_per_m2": 9.85, "asymmetry": 0.22, "isotope": "17O", "quadrupole_coupling_size_MHz": 6.1, "highest_NQR_line_MHz": 1.81}, "O3": {"Vzz_1e21_V_per_m2": 10.0, "asymmetry": 0.22, "isotope": "17O", "quadrupole_coupling_size_MHz": 6.21, "highest_NQR_line_MHz": 1.85}, "O4": {"Vzz_1e21_V_per_m2": 9.82, "asymmetry": 0.22, "isotope": "17O", "quadrupole_coupling_size_MHz": 6.08, "highest_NQR_line_MHz": 1.81}, "O5": {"Vzz_1e21_V_per_m2": 7.4, "asymmetry": 0.16, "isotope": "17O", "quadrupole_coupling_size_MHz": 4.58, "highest_NQR_line_MHz": 1.37}}}, "ground_state": {"method": "r²SCAN+U", "program": "dft", "energy_above_hull_meV_per_atom": 12, "magnetic_order": "antiferromagnetic"}, "notes_on_the_results": {"notes": ["By Löwdin's projections, Cu1's d orbitals hold 9.37 electrons, and dxy + dx²−y² − (dxz + dyz)/2 − dz² is +0.14, with z along the axis of Vzz; Cu2's d orbitals hold 9.33 electrons, and dxy + dx²−y² − (dxz + dyz)/2 − dz² is −0.55, with z along the axis of Vzz. These counts move charge from anions to cations, so they compare only between sites with like neighbours, and to about 0.03 electron. A positive imbalance makes Vzz more positive, but uneven p orbitals, which aren't counted, often outweigh it.", "The remaining notes are on the crystal's structure and ground state.", "The electrons with a U may settle in several states, and this is the lowest that a search found in this cell."]}, "run_times": {"this_property": ["r²SCAN+U single point with electric field gradients (25 atoms, 100 k-points, spin-polarised): 80 s on 16 vCPUs (AMD EPYC).", "r²SCAN+U single point (25 atoms, 100 k-points, spin-polarised): 83 s on 16 vCPUs (AMD EPYC).", "Together these used 43 vCPU-minutes."]}}